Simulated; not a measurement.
{"formula": "BaMgPt2Ga", "space_group": "I-4m2", "property": "optical response and colour of a metal", "method": {"name": "r²SCAN", "program": "dft", "known_error": "In our tests on 21 metals, its reflectance near 633 nm missed the measured one by 4 percentage points in the median, but by 19 to 28 in copper, TiN and AuAl₂, and in an earlier test by 38 in VN."}, "notes": ["The spectrum is that of independent particles, without local fields or spin–orbit coupling. The free electrons' damping isn't calculated, but taken as 0.1 eV. The transitions between bands are smeared by 0.1 eV, and their lifetimes, which would smooth peaks and dips, are left out.", "A reflectance is a flat surface's at normal incidence, and the colour is that of its mirror reflection in daylight. They and ε are means over polarisations. The film is free-standing and has that mean ε, and the sunlight is AM1.5G. The sphere is far smaller than the wavelength, and a value for a range is a mean over photon energy. The dip is the lowest clear local minimum from 390 to 750 nm, and its place is only rough.", "The lowest plasmon is taken as the first energy at which ε₁ rises through zero with an ε₂ under 2, or under 5 if that zero is sharp. The strongest peak of energy loss can lie far higher. Over 8 eV ε₁ often grazes zero, so the plasmon can be many eV wide, and another zero could have counted. Its energy hasn't been tested against measurement."], "values": {"unscreened_plasma_energy_of_free_electrons_eV": 4.68, "least_unscreened_plasma_energy_over_polarisations_eV": 4.22, "polarisation_of_plasmon_and_onset": "across c", "lowest_plasmon_eV": 11.49, "interband_onset_eV": null, "reflectance_percent": {"450 nm": 43, "550 nm": 52, "633 nm": 59, "650 nm": 59}, "permittivity_at_633_nm": {"ε1": -6.6, "ε2": 13}, "dip_in_reflectance": {"wavelength_nm": 480, "reflectance_percent": 41}, "interband_ε2": {"0.5 eV": 42, "0.75 eV": 38, "1 eV": 36, "1.25 eV": 27, "1.5 eV": 21, "2 eV": 12, "3 eV": 9.6, "5 eV": 4.7}, "plasmonic_quality_−ε1/ε2_at_633_nm": 0.52, "colour_CIELAB": {"L*": 77, "a*": 4, "b*": 10, "C*": 11}, "sunlight_absorbed_by_an_opaque_piece_percent": 39, "daylight_through_a_10_nm_film_percent": 39, "width_of_hyperbolic_range_eV": 0.0, "absorption_of_a_small_sphere_in_water_um2_per_um3": {"400 to 700 nm": 23, "700 to 1350 nm": 6.3}, "mean_interband_ε2_from_800_to_2500_nm": 32}, "structure": {"cell": {"a": 4.335, "c": 11.573}, "sites": [["Ba", "2a", 0, 0, 0], ["Mg", "2c", 0, 0.5, 0.25], ["Pt", "4e", 0, 0, 0.3784], ["Ga", "2d", 0, 0.5, 0.75]], "relaxed_in": "r²SCAN", "starting_structure": "a calculated one from the Alexandria database"}, "ground_state": {"method": "r²SCAN", "program": "dft", "energy_above_hull_meV_per_atom": 66, "magnetic_order": "none"}, "notes_on_the_results": {"notes": ["The free electrons' plasma energy is 4.68 eV (4.9 across c and 4.2 along c). The plasmon is given for light polarised across c, where the crystal conducts best. That polarisation's ε₁ first rises through zero at 2.51 eV, but with an ε₂ of 8.3 that is too damped to count as a plasmon. The lowest zero that is sharp, or has little loss, is the plasmon at 11.49 eV.", "For light polarised across c, the ε₂ of the transitions between bands is already over 1 at 0.3 eV, the lowest energy that is looked at, so no onset is given. A clear window, in which it stays under 1 just above the plasmon, is looked for only where the plasmon lies under 5 eV.", "At 633 nm, by axis, ε is −3.1 + 13i across c and −13 + 12i along c. Depending on the polarisation, it reflects 52% across c and 73% along c, a contrast of 21 points.", "The absorption of a small sphere of it in water has no strong, clear peak between 0.5 and 5 eV, but rises to 102 μm² per μm³ by 5 eV. The sphere's plasmon needs ε₁ near −3.5 and a small ε₂.", "From 2.51 eV to 3.65 eV, ε₁ is negative for one polarisation and positive for another, and that is the widest of several such stretches. But to count as hyperbolic it has to be larger in size than ε₂ in both, and no such range is 0.05 eV wide. Within that stretch it comes nearest at 2.68 eV, where ε is 1.5 + 9.3i across c and −3.1 + 10i along c."]}, "run_times": {"this_property": ["r²SCAN single point with independent-particle optics (5 atoms, 576 k-points, 84 bands, k·p interpolation between the k-points): 53 s on 4 vCPUs (AMD EPYC)."]}}